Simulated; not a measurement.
{"formula": "C21H30AgF6Sb", "space_group": "R3", "property": "effective masses", "method": {"name": "r²SCAN+rVV10 without spin–orbit coupling or phonons, as the bare bands' conductivity masses, averaged over each edge's carriers at 300 K", "program": "The DFT code and BoltzTraP2 26.3.1"}, "notes": ["A carrier's mass is the harmonic mean over directions.", "The distance to the next band is the least at one k-point, among the states within 0.1 eV of the edge.", "A density-of-states mass gives the effective density of states at 300 K, and can lie under the conductivity mass where a band isn't parabolic.", "Coordinates of k are in the reciprocal axes of the conventional cell.", "The remaining notes are on the crystal's structure and ground state.", "r²SCAN+rVV10 puts Cu's and Ag's filled d levels too high, so such a compound's gap is typically 0.6 to 1.1 eV too narrow, and can close."], "structure": {"cell": {"a": 11.29, "c": 13.881}, "sites": [["Ag", "3a", 0, 0, 0.0015], ["C", "9b", 0.0018, 0.2463, 0.5722], ["C", "9b", 0.0829, 0.4048, 0.5609], ["C", "9b", 0.0961, 0.8847, 0.594], ["C", "9b", 0.1054, 0.751, 0.5932], ["C", "9b", 0.1324, 0.4542, 0.6619], ["C", "9b", 0.1907, 0.7655, 0.681], ["C", "9b", 0.2135, 0.4236, 0.5118], ["Sb", "3a", 0, 0, 0.2834], ["H", "9b", 0.0073, 0.6568, 0.5873], ["H", "9b", 0.0264, 0.4471, 0.5254], ["H", "9b", 0.0267, 0.8791, 0.5373], ["H", "9b", 0.0653, 0.2609, 0.0486], ["H", "9b", 0.0574, 0.8989, 0.6626], ["H", "9b", 0.1189, 0.3768, 0.2952], ["H", "9b", 0.1339, 0.4167, 0.1717], ["H", "9b", 0.1483, 0.7282, 0.752], ["H", "9b", 0.1359, 0.0945, 0.8343], ["H", "9b", 0.1756, 0.8073, 0.4436], ["F", "9b", 0.0774, 0.9207, 0.2027], ["F", "9b", 0.1593, 0.0816, 0.3609]], "relaxed_in": "r²SCAN+rVV10", "starting_structure": "a measured one from the Crystallography Open Database"}, "values": {"electron_mass_mₑ": 3.5, "electron_masses_by_direction_mₑ": {"in the ab plane": 3.4, "along c": 3.8}, "electron_density_of_states_mass_mₑ": 2.6, "effective_density_of_conduction_states_at_300_K_per_cm3": 1.1e+20, "conduction_bottom_at": "Γ", "distance_to_the_next_conduction_band_eV": 0.98, "hole_mass_mₑ": 8.6, "hole_masses_by_direction_mₑ": {"in the ab plane": 7.3, "along c": 13}, "hole_density_of_states_mass_mₑ": 9.2, "effective_density_of_valence_states_at_300_K_per_cm3": 7e+20, "valence_top_at": "near k = (0, 0, 0.39)", "distance_to_the_next_valence_band_eV": 0.0}, "ground_state": {"method": "r²SCAN+rVV10", "program": "dft", "energy_above_hull_meV_per_atom": 124, "magnetic_order": "none"}, "notes_on_the_results": {"notes": ["The remaining notes are on the crystal's structure and ground state.", "Its volume ends 5% smaller than in the measured structure from which it began. The calculation leaves out thermal and zero-point expansion."], "on_the_method": {"known_error": "We have no test on crystals of molecules or on bands as narrow as its electrons' and holes', whose masses depend strongly on the functional, and whose real carriers often hop as small polarons."}}, "run_times": {"this_property": ["r²SCAN+rVV10 single point with band energies, 6 runs (59 atoms, 3×3×3 k-mesh): from 18 s (bands at 1 k-point) to 3.0 min (bands at 320 k-points) on 16 vCPUs (Intel Xeon), summing to 7.7 min.", "BoltzTraP2, band interpolation and Boltzmann transport (59 atoms, 3 bands, 164 irreducible k-points): 3 s on 4 vCPUs (AMD EPYC).", "Together these used 2.1 vCPU-hours."]}}